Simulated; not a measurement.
{"film": "amorphous InGaZnO₄", "defect": "an oxygen vacancy", "series": "Oxygen vacancies in amorphous InGaZnO₄, from site to site", "method": "Plane-wave PAW DFT in our DFT code, at the one k-point (¼, ¼, ¼) and at the film's own fixed lattice. r²SCAN found the structures, with the middle of a smooth cutoff at 330 eV in the searches and then at 540 eV. HSE06, DD-PBE0 and HISS are single points at those structures, at 510 eV. DD-PBE0 has 1/ε∞ = 0.276 of exact exchange, by the film's calculated ε∞, and HISS is a double range-separated hybrid. An even number of electrons was relaxed without spin, and then tested for a lower magnetic state in r²SCAN, but in the hybrids only at saddles with a narrow gap. \"HSE06, relaxed\" is no single point, but has each structure converged again in HSE06. At each charge DFT relaxed starting structures about the site, and for a full shell that stayed there a learned potential proposed more. The lowest form at the site was taken, which needn't be the lowest in the cell. Where hops were searched, it then settled, step by step, into any lower minimum that it reaches with its electrons kept, either over less than 0.2 eV or, if that minimum is no hop away, by a way no higher than its lowest hop. Values are for the settled form unless they say otherwise. A vacancy lies at that O site of the perfect film which is left over when all O are matched to those by the least movement, so it can move while trapped electrons stay on some of the same metals. An ionised one often settles at another site, and its main level then includes that move. Annealing, which wasn't done, would let an ionised one find lower sites and the glass close up further about it, and so raise its levels. A formation energy has the Fermi level at the conduction edge, counts O from ½O₂ and H from ½H₂ at rest, and has Kumagai and Oba's correction for a charge's images. A level (q/q′) is the Fermi level at which those charges tie. Levels are counted from the same method's conduction edge in the perfect cell, with its atoms at rest, so a negative one is in the gap and a positive one in the band. That edge is at Γ, from a 2×2×2 mesh. Electrons that spread over more than a quarter of the atoms are the band's, and give no value. Atoms' shares and charges, lengths and harmonic wavenumbers are r²SCAN's. A free energy adds the ideal gas and three modes for each atom that comes or goes, and no other change in the film's vibrations or edges. To see whether the glass itself had relaxed, each full shell's form was undone, with any missing O put back in the best of up to 25 holes. A form one hop away wasn't, and may include such a gain. It's the end of one of the lowest few hops, and others may end lower. In, Ga and Zn count as bonded to O within 2.65, 2.35 and 2.5 Å, and to H within 2.45, 2.2 and 2.25. A bond to O is broken or made if it passes that by 0.15 Å on both sides. Coordinates are in Å from the O, the vacant site, the H or the middle of two H.", "film's_making": "The film is modelled by 8 cubic, periodic and stoichiometric cells of 168 atoms, with no surface and no hydrogen of their own. A learned potential cooled each from a melt, at 10 K/ps from 1,900 to 700 K, at no pressure. r²SCAN relaxed the cells to zero pressure, though a cube keeps a shear stress of about 1 GPa, and aged them: it put a vacancy (neutral, and +2) or a proton at each O, or a hydride beside each metal atom, relaxed, undid that and relaxed again, and kept any form that was over 0.04 eV lower with no O–O or metal–metal bond. A wider search can still find lower ones. A sputtered or ALD film isn't made so, and its structure may differ.", "known_errors": "At 34 sites r²SCAN's search was repeated with twice the effort and another seed. Of their 60 forms, 49 kept their energy within 0.05 eV. Seven came out lower, by up to 0.4 eV (about 30% of r²SCAN's gap), and four higher, by up to 0.75. Forms in five compositions were relaxed again in cells eight times as large, in r²SCAN at the lower cutoff and with no new search. Some bare vacancies then gave their electrons to the band, and fell by 0.4 to 1.5 eV (30% of r²SCAN's gap or more), so the small cell can hold forms that a film wouldn't. They were all three neutral ones whose filled level lay within 0.3 eV of the conduction edge, three of 13 from there to 0.7, and seven of nine at +1 within 0.6, but none of 13 deeper forms. With electrons kept at the defect, 39 levels moved by 0.05 eV (root mean square; 4% of that gap), and 81 formation energies by 0.06, but 20 others, in which more than five atoms move over 0.5 Å, by 0.18 (15%). At the same structures, 16 r²SCAN levels differed in VASP by 0.04 eV, and 40 formation energies by 0.07 (root mean squares; 3 and 5% of the gap). From each method's conduction edge, 29 levels lay on average 0.57 eV higher in r²SCAN than in the RPA with G₀W₀'s edge, and 0.40 higher in HSE06 (19 and 14% of G₀W₀'s gap). DD-PBE0's and HISS's differed from the RPA's by 2 and 5% of it (root mean squares), though their gaps are 17% wider. Where the ionised vacancy barely stays at its site, how far it settles depends on the search. ", "lab_check": "We found no measured thermodynamic level or formation energy of this defect in an amorphous film, so those and their trends with composition are unchecked. In crystalline ZnO, each method makes the vacancy deep, with no stable +1 charge, as is observed. Its filled level's depth there was 32% (1.0 eV) less than its absorption peak's energy in HSE06, which misses our bar of 0.8 eV, and 9 to 11% less in DD-PBE0 and HISS. With no bar set, 53 neutral vacancies' filled levels in amorphous InGaZnO₄ were compared with the mean optical depths of states in two sorts of transistor, which were put down to vacancies only by comparison with DFT. On average HSE06's were 17 and 31% too shallow, DD-PBE0's 36 and 13% too deep, and HISS's within 15%. HSE06's gap of amorphous InGaZnO₄ is 21% under measured ones, and DD-PBE0's and HISS's are 8 to 9% over.", "cell": {"atoms": "In24 Ga24 Zn24 O96", "side_Å": 12.92, "film's_density_g/cm³": 5.84}, "site": "cell 3, site 151 (In3Zn), an O that was chosen at random, apart from its cell's others", "that_O_in_the_perfect_film": {"its_metals_(and_how_many_O_each_has)": "Zn at 1.97 Å (4 O), In at 2.06 Å (5 O), In at 2.20 Å (5 O), In at 2.21 Å (6 O)", "Bader_charge_e": -1.3, "electron's_potential_energy_over_the_mean_at_O_eV": -0.24, "atoms_within_3.5_Å_xyz": "O 0.00 0.00 0.00; Zn -1.29 -0.25 1.46; In -0.93 0.96 -1.57; In 1.05 -1.55 -1.17; In 1.70 0.35 1.38; O -0.10 -0.61 -2.71; O 2.02 -1.74 0.88; O 0.17 -0.52 2.76; O 2.66 1.05 -0.43; O -2.27 -1.76 0.80; O -1.78 1.72 1.86; O 0.55 2.24 -2.16; O 1.26 2.42 1.89; O -0.15 -3.26 -1.07"}, "cell's_gap_eV": {"r²SCAN": 1.26, "HSE06": 2.38, "DD-PBE0": 3.33, "HISS": 3.27, "HSE06, relaxed": 2.4}, "calculated_static_permittivity_in_the_correction": 13.1, "charges": [{"charge": "+2", "starting_structures": "27, of which 5 went to another place or bonding", "film's_change": {"furthest_move": "O by 1.86 Å", "move_over_0.5_Å": "27 O, 7 Zn, 8 In and 6 Ga", "bonds_broken": "9 In–O, 2 Ga–O and 8 Zn–O", "bonds_made": "9 In–O, 4 Ga–O and 8 Zn–O"}, "atoms_within_3.5_Å_xyz": "Zn -1.62 0.53 0.20; In 1.51 0.56 1.48; O -0.72 1.91 -0.87; In 1.45 -1.23 -1.24; O 2.13 0.91 -0.57; O -2.06 -1.36 0.21; O -0.19 -0.72 -2.42; O 0.15 -0.52 2.57; O 2.15 -1.51 0.78; Ga -1.08 -2.95 0.09; O -1.91 1.75 1.83; O 0.37 -3.10 -1.03; Ga 1.69 2.38 -1.63; In -0.95 1.17 -2.99; O 1.14 2.57 2.05", "formation_energy_eV": {"r²SCAN": 3.18, "HSE06": 3.57, "DD-PBE0": 4.5, "HISS": 5.16, "HSE06, relaxed": 3.65}, "of_which_the_images'_correction_in_r²SCAN_eV": 0.3, "a_lower_form_one_hop_away": {"hop": "the vacancy moves", "barrier_in_r²SCAN_eV": 0.49, "formation_energy_eV": {"r²SCAN": 2.97, "HSE06": 3.18, "DD-PBE0": 4.03, "HISS": 4.3, "HSE06, relaxed": 3.27}}}, {"charge": "+1", "starting_structures": "4, of which 1 gave electrons to the conduction band", "trapped_electrons": {"of_the_highest_filled_level": "In with 4 O has 24% (and gains 0.44 e), Zn with 3 O has 17% (and gains 0.24 e)", "closest_of_those_metals": "In–Zn at 2.84 Å, against 3.28 in the perfect film"}, "film's_change": {"furthest_move": "O by 0.98 Å", "move_over_0.5_Å": "5 O", "bonds_broken": "3 In–O and 1 Zn–O", "bonds_made": "2 In–O, 1 Ga–O and 1 Zn–O"}, "trapped_electrons'_Kohn–Sham_level_eV": {"r²SCAN": -1.2, "HSE06": -1.92, "DD-PBE0": -2.81, "HISS": -2.61, "HSE06, relaxed": -1.85}, "formation_energy_eV": {"r²SCAN": 4.06, "HSE06": 4.13, "DD-PBE0": 4.6, "HISS": 4.98, "HSE06, relaxed": 4.18}, "of_which_the_images'_correction_in_r²SCAN_eV": 0.12}, {"charge": "0", "starting_structures": "35", "trapped_electrons": {"of_the_highest_filled_level": "In with 4 O has 20% (and gains 0.66 e), Zn with 3 O has 18% (and gains 0.45 e)", "closest_of_those_metals": "In–Zn at 2.57 Å, against 3.28 in the perfect film"}, "film's_change": {"furthest_move": "O by 0.96 Å", "move_over_0.5_Å": "4 O", "bonds_broken": "3 In–O and 1 Zn–O", "bonds_made": "2 In–O and 1 Ga–O"}, "atoms_within_3.5_Å_xyz": "In -0.87 0.74 -1.20; Zn -1.19 -0.20 1.17; In 1.74 0.32 1.43; O 0.00 -0.81 -2.47; In 1.26 -1.97 -1.23; O 0.10 -0.53 2.64; O 1.93 -1.70 0.84; O 2.61 1.06 -0.37; O 0.48 2.09 -2.10; O -2.24 -1.87 0.95; O -1.78 1.75 1.91; O 1.25 2.40 1.85", "trapped_electrons'_Kohn–Sham_level_eV": {"r²SCAN": -0.94, "HSE06": -1.61, "DD-PBE0": -2.47, "HISS": -2.17, "HSE06, relaxed": -1.63}, "formation_energy_eV": {"r²SCAN": 3.34, "HSE06": 3.1, "DD-PBE0": 3.17, "HISS": 3.58, "HSE06, relaxed": 3.12}}], "level_(+2/0)_from_the_conduction_edge_eV": {"r²SCAN": 0.08, "HSE06": -0.23, "DD-PBE0": -0.67, "HISS": -0.79, "HSE06, relaxed": -0.26}, "that_level_with_the_lower_forms_one_hop_away_eV": {"r²SCAN": 0.19, "HSE06": -0.04, "DD-PBE0": -0.43, "HISS": -0.36, "HSE06, relaxed": -0.07}, "stable_charge_at_the_conduction_edge,_before_any_hop": {"r²SCAN": "+2", "HSE06": "0", "DD-PBE0": "0", "HISS": "0", "HSE06, relaxed": "0"}, "those_methods_agree_on_it": false, "levels_with_every_charge_at_the_chosen_site_eV": {"(+2/+1)": {"r²SCAN": 0.87, "HSE06": 0.56, "DD-PBE0": 0.11, "HISS": -0.18, "HSE06, relaxed": 0.53}, "(+1/0)": {"r²SCAN": -0.72, "HSE06": -1.03, "DD-PBE0": -1.44, "HISS": -1.4, "HSE06, relaxed": -1.05}}, "correlation_energy_U_there,_the_second_electron's_level_less_the_first's_eV": {"r²SCAN": -1.59, "HSE06": -1.59, "DD-PBE0": -1.54, "HISS": -1.22, "HSE06, relaxed": -1.59}, "notes": ["At charge +2, the film doesn't go back once the defect is undone, but in r²SCAN stays 1.27 eV over where it began."], "note_on_the_runs": "A run of rough relaxations has up to four, with the time of all and the steps of the longest.", "run_times": ["rough r²SCAN relaxations of a search, in our DFT code, 19 runs (167 to 168 atoms): 67 to 711 s each on 4 vCPUs (AMD EPYC, Intel Xeon).", "relaxations with a learned potential, and not DFT, 2 runs (167 atoms): 6 to 7 s each on one shared H100.", "rough r²SCAN relaxations of a search, in our DFT code, 24 runs (167 to 168 atoms): 48 to 658 s each on 8 vCPUs (AMD EPYC).", "r²SCAN relaxation and single point, in our DFT code, 6 runs (167 to 168 atoms): 182 to 588 s each on 8 vCPUs (AMD EPYC).", "single points in HSE06, DD-PBE0, HISS, with the search for lower states, in our DFT code, 4 runs (167 to 168 atoms): 38 to 186 s each on one H200.", "HSE06 relaxation and single point, in our DFT code, 4 runs (167 to 168 atoms): 20 to 70 s each on one H200.", "the molecule O₂ in each method, in our DFT code (2 atoms): 231 s on 8 vCPUs (AMD EPYC).", "r²SCAN force constants by finite differences, in our DFT code (168 atoms): 259 s on 8 vCPUs (AMD EPYC).", "single points in r²SCAN, HSE06, DD-PBE0, HISS, with the search for lower states, in our DFT code (168 atoms): 125 s on one H200.", "single points in HSE06, with the search for lower states, in our DFT code (168 atoms): 37 s on one H200."]}